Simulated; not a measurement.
{"formula": "MnPt", "space_group": "P4/mmm", "property": "relaxed structure and ground state", "method": {"name": "PBE", "program": "VASP 6.6.1", "in_general": "The crystal is relaxed with density functional theory in VASP, a plane-wave PAW code, using PBE, a GGA functional, with spin. DFT starts from a learned potential's guess (PET-MAD or PET-OMat) where that lies near the starting structure, and from the starting structure too where the guess goes far. A few collinear magnetic orders are tried wherever a moment survives, and the relaxation keeps the starting symmetry unless such an order lowers it. All this is at 0 K, for perfectly ordered crystals, without zero-point energy, spin–orbit coupling, a Hubbard U or long-range dispersion forces. VASP gives the energies, forces and stresses, and our own optimiser moves the atoms and the cell, with the stress corrected for the finite cutoff."}, "values": {"volume_Å3_per_atom": 14.64, "density_g_per_cm3": 14.18, "formation_energy_eV_per_atom": -0.472, "band_gap_eV": 0.0, "magnetic_order": "antiferromagnetic", "net_spin_moment_μB_per_formula_unit": 0.0, "largest_atomic_spin_moment_μB": 3.69}, "structure": {"cell": {"a": 2.806, "c": 3.719}, "sites": [["Mn", "1a", 0, 0, 0], ["Pt", "1d", 0.5, 0.5, 0.5]], "relaxed_in": "PBE", "starting_structure": "a measured one from the Crystallography Open Database", "before_relaxation": {"space_group": "P4/mmm", "cell": {"a": 2.83, "c": 3.66}, "sites": [["Mn", "1a", 0, 0, 0], ["Pt", "1d", 0.5, 0.5, 0.5]]}}, "measured": ["Measured at an unlisted temperature: a = 2.830 Å and c = 3.660 Å (Philosophical Magazine, Serie 8 10, 291, 1964; COD 1523307). The relaxed volume is 0.1% smaller."], "notes_on_the_results": {"notes": ["Relaxed MnPt: space group P4/mmm, 2 atoms in the primitive cell, 14.64 Å³ per atom, 14.18 g/cm³", "Neighbours: Mn has 8 Pt at 2.72 Å and 4 Mn at 2.81 Å [cuboctahedron]. Pt has 8 Mn at 2.72 Å and 4 Pt at 2.81 Å [cuboctahedron].", "Formation energy: −0.472 eV per atom, from α-Mn (space group I-43m, taken as ferrimagnetic, unlike the real metal) and fcc Pt (space group Fm-3m).", "Magnetism: antiferromagnetic, with no net moment. Spins are opposed in all of the Mn–Mn pairs at 2.81 Å and in none at 3.72 Å. The spins form alternating (110) layers, 2.0 Å apart. The moments within atomic spheres, whose radii are about 0.4 of each atom's shortest bond and so grow with it, are Mn ±3.69 μB.", "This is the lowest state found from 14 collinear starts. On one structure close to the final one, rougher runs with fewer k-points give the states these energies in meV per Mn, by the share of Mn–Mn pairs that are opposed: this order (all at 2.81 Å and none at 3.72 Å), −372; all at 2.81 Å and all at 3.72 Å, −289; none at 2.81 Å and all at 3.72 Å, −74; half at 2.81 Å and all at 3.72 Å, −60; parallel, 0. With each relaxed and with the full k-points, this state lies 310 meV per Mn below parallel spins.", "Band gap (PBE): none, so it is a metal. Its electrons could fill whole bands, but these overlap the next by at least 1.72 eV. The density of states at the Fermi level, averaged over about 0.1 eV, is 0.13 per eV per atom."]}, "run_times": {"this_calculation": ["VASP, PBE single point, 23 runs (spin-polarised, light settings): from 10 s (2 atoms, 150 k-points) to 2.2 min (8 atoms, 384 k-points) on 16 vCPUs, summing to 13 min.", "The learned potential PET-OMat, finite-difference Hessian to precondition DFT's relaxation, 5 runs: from 9 s to 11 s (both of those: 2 atoms) on 4 vCPUs (Intel Xeon), summing to 49 s.", "VASP, PBE relaxation, 5 runs (spin-polarised): from 70 s (2 atoms, 1,536 k-points, 3 steps) to 2.2 min (4 atoms, 300 k-points, 5 steps) on 16 vCPUs, summing to 8.1 min.", "VASP, PBE single point with band energies (4 atoms, 1,792 k-points, bands at 193 k-points, spin-polarised): 79 s on 16 vCPUs (Intel Xeon).", "Together these used 6.1 vCPU-hours."]}}